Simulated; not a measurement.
{"formula": "FrUZrTe5", "space_group": "Pmma", "property": "electric field gradients and quadrupole couplings", "method": {"name": "r²SCAN+rVV10", "program": "dft", "known_error": "In our tests on 74 crystals, none a known magnet or with a U, 83 quadrupole couplings lay typically 10% from the measured ones, but small ones can be far off, and in four salts with nearly degenerate d orbitals Fe's Mössbauer splittings were mostly 1.6 to 3 times too large."}, "notes": ["The gradients are for atoms at rest. Vzz is the tensor's principal value of largest size. A coupling is the size of eQVzz/h, for the isotope's tabulated quadrupole moment Q (Stone, IAEA, INDC(NDS)-0833, 2021). A site's number counts its element's sites in the structure's order.", "Spin–orbit coupling is left out, which can move the gradients at and beside U and Te. In our tests it moved some heavy elements' by next to nothing, and Bi's in Bi₂Se₃ by over half.", "We haven't compared a gradient at Fr with measurement, so the known error doesn't cover it.", "The gradients are those of the magnetic state, whose order, uneven filling of the orbitals or slight distortion can give a site a gradient or an asymmetry that the structure's symmetry forbids. Where it makes a site's atoms differ, the largest is given. An NQR line leaves out the hyperfine field of that order, which would split it.", "The remaining notes are on the crystal's structure and ground state.", "Nearly all the compounds of Fr from which the hull is built are copies of like elements' compounds, so a missing competing phase is likelier than usual.", "A partly filled 5f shell has several states in r²SCAN, and a calculation can end in one that is up to 0.1 eV per atom above the lowest, with another gap and another ranking of the magnetic orders. In our tests, r²SCAN's volumes for metals with moments on uranium ran from 4% too small to 7% too large.", "DFT can miss strong correlation in the 5f bands of uranium, so the real states at the Fermi level may be quite different.", "r²SCAN+rVV10 can give a metal moments that are too large, or that the real one lacks, and can choose the wrong order."], "caution": "Some of these results are doubtful; see the notes after them.", "values": {"sites": {"Fr": {"Vzz_1e21_V_per_m2": 2.01, "asymmetry": 0.57}, "U": {"Vzz_1e21_V_per_m2": null}, "Zr": {"Vzz_1e21_V_per_m2": -5.8, "asymmetry": 0.14, "Vzz_axis": "along a (towards a neighbouring Zr)", "isotope": "91Zr", "quadrupole_coupling_size_MHz": 24.7, "highest_NQR_line_MHz": 7.37}, "Te1": {"Vzz_1e21_V_per_m2": -16.6, "asymmetry": 0.79}, "Te2": {"Vzz_1e21_V_per_m2": 56.0, "asymmetry": 0.19}, "Te3": {"Vzz_1e21_V_per_m2": 3.93, "asymmetry": 0.87}}}, "structure": {"cell": {"a": 6.309, "b": 8.47, "c": 10.634}, "sites": [["Fr", "2e", 0.25, 0, 0.2123], ["U", "2f", 0.25, 0.5, 0.662], ["Zr", "2b", 0, 0.5, 0], ["Te", "2f", 0.25, 0.5, 0.2278], ["Te", "4h", 0, 0.2498, 0.5], ["Te", "4k", 0.25, 0.2526, 0.8804]], "relaxed_in": "r²SCAN+rVV10", "starting_structure": "a guess, made by putting other elements into another crystal's structure, with its cell estimated from like compounds, by learned potentials and a fit to DFT's volumes"}, "ground_state": {"method": "r²SCAN+rVV10", "program": "dft", "energy_above_hull_meV_per_atom": 0, "magnetic_order": "ferromagnetic", "kind_of_order_is_decided_in_this_method": false}, "notes_on_the_results": {"notes": ["In 10²¹ V/m², Vzz comes out as −15.5 (asymmetry 0.93) at U. That isn't given as a value, since the f shell may be partly filled, and this calculation can't be relied on for which of its orbitals are filled.", "Among the atoms of Zr, Vzz lies along 2 different directions.", "At Fr, Te1, Te2 and Te3, a coarser mesh of k-points may change the gradient by up to a quarter, or by 0.04 × 10²¹ V/m² where it is small.", "Where the asymmetry is near 1, Vzz's sign and axis say little.", "The remaining notes are on the crystal's structure and ground state.", "The ground state's moments on uranium are the spins alone, without the orbital moments that spin–orbit coupling brings. The real moments on uranium, and their order, may be quite different, and in many such metals they vanish.", "The magnetic order is undecided, since the lowest states are too close to rank with confidence."]}, "run_times": {"this_property": ["r²SCAN+rVV10 single point with electric field gradients, 2 runs (16 atoms, spin-polarised): 63 s (160 k-points) and 3.0 min (320 k-points) on 16 vCPUs."]}}